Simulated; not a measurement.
{"formula": "MgHgS2", "space_group": "P3m1", "property": "point defect", "of": {"defect": "Hg on S's site", "site": ["S", "1a", 0, 0, 0.6309]}, "method": {"name": "HSE06 supercell at one k-point, with the atoms held where r²SCAN left them after a search in PBEsol, and corrected for its size", "program": "VASP 6.6.1, with our DFT code for the band gap and the permittivities, and pydefect 0.10.1 for the correction"}, "notes": ["Only the nearest neighbours are listed, so longer bonds may be left out."], "caution": "Some of these results are doubtful; see the notes after them.", "values": {"host_band_gap_eV": 1.73, "stable_charges": [2, 0], "transition_levels": [{"charges": "+2/0", "above_valence_band_eV": 1.51, "below_conduction_band_eV": 0.22}]}, "structure": {"cell": {"a": 4.108, "c": 6.66}, "sites": [["Mg", "1a", 0, 0, 0], ["Hg", "1b", "1/3", "2/3", 0.4892], ["S", "1a", 0, 0, 0.6309], ["S", "1b", "1/3", "2/3", 0.105]], "relaxed_in": "r²SCAN", "starting_structure": "a calculated one from the Open Quantum Materials Database"}, "ground_state": {"method": "r²SCAN", "program": "our DFT code", "energy_above_hull_meV_per_atom": 40, "magnetic_order": "none"}, "notes_on_the_results": {"notes": ["Charges from +2 to −4 were calculated, in a supercell of 48 atoms whose images lie 10.6 Å apart. There, at one mean-value k-point, away from Γ, VASP relaxed 22 defect structures with PBEsol, and then, with r²SCAN, the best at each charge that the defect held. A relaxation stops, often at its first step in the second functional, once it is predicted to gain under 4 meV more in the first or 8 meV in the second, and that gain is counted. One that runs out of steps may have up to 50 meV left. The size correction (after Kumagai and Oba) uses a static permittivity of 10.0 to 12.1 by axis. Of two sites it is on the one that is lowest at a charge of −4, by 2.41 eV in PBEsol. Its other charges were started only there, and on another site its levels may differ.", "VASP then ran HSE06 on four of the defect's structures and on the perfect cell, with the atoms held. Those are the states that were stable in r²SCAN or might become so, and the hybrid hasn't tested any other charge. The valence-band top is the perfect cell's highest level, moved by r²SCAN's step from its k-point to the true top, and the gap of 1.7 eV is HSE06's by our DFT code. These values leave out spin–orbit coupling, which narrows the ground state's gap by 0.03 eV.", "As the Fermi level rises through the gap, the defect's charge goes from +2 to 0. (+2/0) lies 1.51 eV above the valence-band top and 0.22 eV below the conduction-band bottom. It takes more than one electron at once (negative U), and there the charge +1 lies 0.15 eV higher by a hydrogen-like estimate. No negative state was found to be stable in the gap.", "Counting from the valence-band top, the study from r²SCAN's energies, in the same gap, has (+2/0) at 1.35 eV.", "At a charge of 0, it has 3 Hg at 2.93 to 3.42 Å, 3 Mg at 3.07 to 3.57 Å and 4 S at 3.17 to 3.32 Å, where S had 1 Mg at 2.46 Å and 3 Hg at 2.55 Å, and lies 1.5 Å off the site, and one Mg atom has moved 1.4 Å away from the defect's site. At a charge of +2, it has 3 Hg at 3.06 to 3.09 Å, 1 Mg at 3.43 Å and 2 S at 3.72 Å, where S had 1 Mg at 2.46 Å and 3 Hg at 2.55 Å, and lies 0.4 Å off the site, and one Mg atom has moved 1.3 Å away from the defect's site.", "At a charge of −4 at least one starting structure didn't settle, or rearranged the whole cell, and is left out.", "The remaining notes are on the crystal's structure and ground state.", "Another structure of this formula, one from Alexandria in space group Pna2_1, lies 5 meV per atom below the crystal.", "Without spin–orbit coupling, a narrow gap in r²SCAN of a compound of Sb, Te, Hg or Tl can be too wide as well as too narrow."], "on_the_method": {"known_error": "This sort of defect wasn't checked systematically, but donors' levels deeper than 0.1 eV were 0.3 eV from measured ones on average, and anion vacancies' 0.5 eV."}}, "run_times": {"this_property": ["Our DFT code, r²SCAN single point (4 atoms, 144 k-points): 5 s on 4 vCPUs (Intel Xeon).", "Our DFT code, HSE06 single point (4 atoms, 196 k-points): 22 s on 16 vCPUs (Intel Xeon).", "Our DFT code, r²SCAN single point with band energies (4 atoms, 240 k-points, bands at 4 k-points): 5 s on 4 vCPUs (Intel Xeon).", "Our DFT code, r²SCAN DFPT Γ-point phonons, permittivity and Born charges with their ground state (4 atoms, 288 k-points, 1,125-point k-mesh for the density and further k-points of its own for the field's response): 25 s on 16 vCPUs (AMD EPYC).", "pydefect, finite-size charge corrections, 30 runs: 2 to 3 s each on 4 vCPUs, summing to 66 s.", "Its runs, timed or not, include those on the perfect crystal, and the semilocal search for the defect's structures."]}}